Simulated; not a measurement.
{"formula": "MgW4Ir5", "space_group": "P4/mmm", "property": "optical response and colour of a metal", "method": {"name": "r²SCAN", "program": "dft", "known_error": "In our tests on 21 metals, its reflectance near 633 nm missed the measured one by 4 percentage points in the median, but by 19 to 28 in copper, TiN and AuAl₂, and in an earlier test by 38 in VN."}, "notes": ["The spectrum is that of independent particles, without local fields or spin–orbit coupling. The free electrons' damping isn't calculated, but taken as 0.1 eV. The transitions between bands are smeared by 0.1 eV, and their lifetimes, which would smooth peaks and dips, are left out.", "A reflectance is a flat surface's at normal incidence, and the colour is that of its mirror reflection in daylight. They and ε are means over polarisations. The film is free-standing and has that mean ε, and the sunlight is AM1.5G. The sphere is far smaller than the wavelength, and a value for a range is a mean over photon energy.", "The lowest plasmon is taken as the first energy at which ε₁ rises through zero with an ε₂ under 2, or under 5 if that zero is sharp."], "values": {"unscreened_plasma_energy_of_free_electrons_eV": 6.39, "least_unscreened_plasma_energy_over_polarisations_eV": 4.97, "polarisation_of_plasmon_and_onset": "across c", "lowest_plasmon_eV": null, "interband_onset_eV": null, "reflectance_percent": {"450 nm": 57, "550 nm": 58, "633 nm": 58, "650 nm": 58}, "permittivity_at_633_nm": {"ε1": 5.2, "ε2": 30}, "interband_ε2": {"0.5 eV": 38, "0.75 eV": 28, "1 eV": 25, "1.25 eV": 28, "1.5 eV": 29, "2 eV": 30, "3 eV": 24, "5 eV": 14}, "colour_CIELAB": {"L*": 81, "a*": -1, "b*": 1, "C*": 1}, "sunlight_absorbed_by_an_opaque_piece_percent": 38, "daylight_through_a_10_nm_film_percent": 14, "width_of_hyperbolic_range_eV": 0.0, "absorption_of_a_small_sphere_in_water_um2_per_um3": {"400 to 700 nm": 9.5, "700 to 1350 nm": 4.6}, "mean_interband_ε2_from_800_to_2500_nm": 29}, "structure": {"cell": {"a": 2.793, "c": 19.103}, "sites": [["Mg", "1a", 0, 0, 0], ["W", "2g", 0, 0, 0.1953], ["W", "2g", 0, 0, 0.3985], ["Ir", "1d", 0.5, 0.5, 0.5], ["Ir", "2h", 0.5, 0.5, 0.1011], ["Ir", "2h", 0.5, 0.5, 0.2982]], "relaxed_in": "r²SCAN", "starting_structure": "a calculated one from the Alexandria database"}, "ground_state": {"method": "r²SCAN", "program": "dft", "energy_above_hull_meV_per_atom": 17, "magnetic_order": "none"}, "notes_on_the_results": {"notes": ["The free electrons' plasma energy is 6.39 eV (7.0 across c and 5.0 along c). The plasmon is given for light polarised across c, where the crystal conducts best. That polarisation's ε₁ first rises through zero at 1.36 eV, but with an ε₂ of 29 that is too damped to count as a plasmon. That polarisation has no plasmon up to 24 eV.", "For light polarised across c, the ε₂ of the transitions between bands is already over 1 at 0.3 eV, the lowest energy that is looked at, so no onset is given.", "The absorption of a small sphere of it in water has no strong, clear peak between 0.5 and 5 eV, but rises to 40 μm² per μm³ by 5 eV. The sphere's plasmon needs ε₁ near −3.5 and a small ε₂.", "From 3.55 eV to 4.94 eV, ε₁ is negative for one polarisation and positive for another, and that is the widest of several such stretches. But to count as hyperbolic it has to be larger in size than ε₂ in both, and no such range is 0.05 eV wide. Within that stretch it comes nearest at 4.72 eV, where ε is −5.4 + 13i across c and 2.1 + 16i along c."]}, "run_times": {"this_property": ["r²SCAN single point with independent-particle optics (10 atoms, 484 k-points, 242-point k-mesh for the optics, 169 bands, k·p interpolation between the k-points): 2.6 min on 4 vCPUs (AMD EPYC)."]}}